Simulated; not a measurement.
{"formula": "Pt2RhSn", "space_group": "P4/mmm", "property": "relaxed structure and formation energy", "method": {"name": "r²SCAN", "program": "our DFT code", "known_error": "On alloys and other crystals with few anions or none in our tests, it missed measured formation enthalpies by 0.05 eV per atom and volumes by 1.5% on average. Its competing phases and elements may have used one too. Put on one zero, their energies agreed within 0.13 meV per atom in nine of ten, but about one magnetic run in fifty ended in another state."}, "notes": ["A learned potential took the relaxation's first steps, and DFT finished it. No distortion of lower symmetry was looked for, except any that an order of spins or orbitals brings, so the crystal may be unstable against one.", "The values with spin–orbit coupling rest on a further run, with no atom moved. All the others leave it out. In our tests on six compounds, our DFT code and VASP differed by 0.01 eV per atom on average in the coupling's effect on the formation energy.", "The hull is built from a list of measured and predicted phases of these elements, in the same method. Most of those were relaxed by a learned potential and then loosely by DFT, which in a few left the potential's cell as it was.", "In our tests the cohesive energies of 22 transition metals missed by 0.4 eV per atom on average, and a compound carries its elements' errors in proportion.", "The states at the Fermi level are averaged over about 0.1 eV.", "The formation energy is relative to fcc Pt, fcc Rh and grey Sn.", "Our list of phases has no other structure of this formula, so none was compared.", "r²SCAN puts grey tin, the reference for Sn, about 0.1 eV per atom too far below white tin, the metal (against the real difference in Mehl et al., arXiv:2010.07168). So a metal's formation energy can be about 0.1 eV too high for each Sn atom, as our fit to measured intermetallics also finds, with a wide scatter. That changes its energy above the hull only where elemental Sn is a competing phase."], "values": {"formation_energy_eV_per_atom": -0.384, "energy_above_hull_meV_per_atom": 0, "cohesive_energy_eV_per_atom": 5.4, "band_gap_eV": 0.0, "states_at_fermi_level_per_eV_per_atom": 0.65, "unenhanced_sommerfeld_coefficient_mJ_per_K2_per_mol_of_atoms": 1.53, "density_g_per_cm3": 16.03, "volume_Å3_per_atom": 15.84, "magnetic_order": "none", "formation_energy_with_spin_orbit_eV_per_atom": -0.362, "band_gap_with_spin_orbit_eV": 0.0, "states_at_fermi_level_with_spin_orbit_per_eV_per_atom": 0.65, "dimensions_of_bonding": 3, "is_polar": false, "nearest_neighbours_Å": {"Pt–Pt": 2.79, "Rh–Sn": 2.79}, "neighbours": {"Pt": "4 Pt at 2.79 Å, 4 Rh at 2.83 Å and 4 Sn at 2.83 Å [cuboctahedron]", "Rh": "4 Sn at 2.79 Å and 8 Pt at 2.83 Å [cuboctahedron]", "Sn": "4 Rh at 2.79 Å and 8 Pt at 2.83 Å [cuboctahedron]"}, "shortest_distances_of_other_pairs_Å": {"Rh–Rh": 3.95, "Sn–Sn": 3.95}, "lowest_mixture_of_other_formulas": [{"formula": "Rh3Pt3Sn2", "space_group": "Pmmm", "share_of_atoms": 0.5, "formation_energy_eV_per_atom": -0.358, "structure_is_from": "Alexandria"}, {"formula": "RhPt5Sn2", "space_group": "Pbam", "share_of_atoms": 0.5, "formation_energy_eV_per_atom": -0.394, "structure_is_from": "OQMD"}], "energy_above_that_mixture_meV_per_atom": -9}, "structure": {"cell": {"a": 3.953, "c": 4.057}, "sites": [["Pt", "2e", 0, 0.5, 0.5], ["Rh", "1a", 0, 0, 0], ["Sn", "1c", 0.5, 0.5, 0]], "relaxed_in": "r²SCAN", "before_relaxation": {"source": "a calculated one from the Open Quantum Materials Database", "space_group": "P4/mmm", "cell": {"a": 3.989, "c": 4.094}, "sites": [["Pt", "2e", 0, 0.5, 0.5], ["Rh", "1a", 0, 0, 0], ["Sn", "1c", 0.5, 0.5, 0]]}}, "repeats": [{"of": "relaxation and ground state", "report": ["VASP relaxed Pt₂RhSn again in r²SCAN, from our DFT code's structure but with its own starting spins, with VASP's own PAW files and energies of the elements. Our DFT code's values are in brackets.", "It has space group P4/mmm, with a = 3.954 Å (3.953 Å), c = 4.058 Å (4.057 Å).", "Formation energy: −0.382 eV per atom (−0.384).", "Volume: 15.86 Å³ per atom (15.84).", "Gap: 0.00 eV (0.00)."], "run_times": {"this_calculation": ["The learned potential PET-OMat, finite-difference Hessian to precondition DFT's relaxation, 3 runs (4 atoms): 9 to 11 s each on 4 vCPUs (AMD EPYC), summing to 29 s."]}}], "notes_on_the_results": {"notes": ["The relaxed crystal is itself among the listed phases, one from OQMD.", "No lower state came from starting with parallel or opposed spins."]}, "run_times": {"relaxation_and_ground_state": ["The learned potential PET-MAD, first guess at the structure, which DFT may not use (4 atoms): 12 s on 4 vCPUs (AMD EPYC).", "Our DFT code, r²SCAN single point, 11 runs: from 5 s (4 atoms, 490 k-points, light settings) to 16 s (8 atoms, 250 k-points, spin-polarised, light settings) on 4 vCPUs (AMD EPYC), summing to 1.8 min.", "Our DFT code, r²SCAN relaxation (4 atoms, 588 k-points, 5 steps): 9 s on 4 vCPUs (AMD EPYC).", "Our DFT code, r²SCAN relaxation (4 atoms, 3,168 k-points, 4 steps): 9 s on 16 vCPUs (AMD EPYC).", "Our DFT code, r²SCAN single point with band energies (4 atoms, 686 k-points, bands at 292 k-points): 12 s on 4 vCPUs (AMD EPYC).", "Our DFT code, r²SCAN single point with density of states (4 atoms, 2,662 k-points): 11 s on 4 vCPUs (AMD EPYC).", "Our DFT code, r²SCAN+SOC single point with density of states (4 atoms, 2,662 k-points): 14 s on 16 vCPUs (AMD EPYC).", "Together these used 16 vCPU-minutes."]}}